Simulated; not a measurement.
{"formula": "YbRu2P2", "space_group": "I4/mmm", "property": "orbital make-up of the electronic states", "method": {"name": "r²SCAN, with Löwdin's projections of the states", "program": "our DFT code", "known_error": "In our tests on 61 crystals, our DFT code and VASP agreed within 0.05 eV on a centre and 1 point on a share nine times in ten, but another choice of orbitals often changes a share by 10 to 60% of itself, and typically moves a centre by 0.1 eV, or by 0.3 for an early metal's d and 0.7 for a metal's p."}, "notes": ["Our DFT code projects the states on free atoms' orbitals, made orthogonal by Löwdin's method, and our own script averages over energy, so counts and shares are approximate.", "A shell's centre is the mean energy of the middle 80% of its filled states, over all its element's atoms, and its marks are the means around their 10% and 90% points. Its count includes its share of the bonds, so a formally empty shell has one too.", "Energies are from the Fermi level, and states are counted down to −12 eV, or −17 for Yb 5d and P 3p. A shell may have gaps between its marks, so its centre is a mean and needn't be a level. Weight in a distant band can pull a mark far out, and the centre too.", "Densities of states are of both spins, and are converged to about 5%, except beside narrow peaks and in dips. Those at the Fermi level are averaged over about 0.1 eV, so beside a steep edge they take in its tail.", "The rest of the states lies in shells that aren't named, such as most elements' outer s, or in no orbital, as between the atoms. Most metals' empty p shells aren't projected on, so their neighbours' counts and shares take in part of that weight.", "The d shell of Yb is wide enough to take in part of the neighbours' states, so its weight in the filled states and at the Fermi level can be too high.", "These states are calculated without spin–orbit coupling, which would split Yb 4f.", "The remaining notes are on the crystal's structure and ground state.", "r²SCAN binds trivalent Yb too weakly, by about 0.6 eV for each Yb atom beyond its usual error, and divalent YbCl₂ by 0.4, in our tests against measurement. It also puts Yb's filled 4f levels too high, which narrows the gap of a compound of divalent Yb or closes it."], "caution": "The crystal's structure or ground state is in some doubt; see the notes after the results.", "structure": {"cell": {"a": 4.031, "c": 9.579}, "sites": [["Yb", "2a", 0, 0, 0], ["Ru", "4d", 0, 0.5, 0.25], ["P", "4e", 0, 0, 0.3719]], "relaxed_in": "r²SCAN", "starting_structure": "a calculated one from the Materials Project"}, "values": {"filled_shells": {"Yb 5d": {"electrons_per_atom": 1.9, "centre_eV": null, "lower_mark_eV": null, "upper_mark_eV": -0.7}, "Yb 4f": {"electrons_per_atom": 13.7, "centre_eV": -0.42, "lower_mark_eV": -0.5, "upper_mark_eV": -0.3}, "Ru 4d": {"electrons_per_atom": 7.4, "centre_eV": -3.23, "lower_mark_eV": -6.2, "upper_mark_eV": -1.1}, "P 3p": {"electrons_per_atom": 3.3, "centre_eV": -5.38, "lower_mark_eV": -7.3, "upper_mark_eV": -2.5}}, "states_at_the_fermi_level_per_eV_per_atom": 0.45, "mean_states_per_eV_per_atom_in_ranges_from_the_fermi_level": {"−1.5 to 0 eV": 2.27, "−0.3 to 0 eV": 1.04, "0 to 0.3 eV": 0.39, "0 to 1.5 eV": 0.49}, "shares_at_the_fermi_level_percent": {"Yb 4f": 39, "Ru 4d": 30, "Yb 5d": 12, "P 3p": 10, "the rest": 9}, "states_at_the_fermi_level_per_eV_per_atom_of_its_element": {"Yb 5d": 0.27, "Yb 4f": 0.88, "Ru 4d": 0.34, "P 3p": 0.11}}, "ground_state": {"method": "r²SCAN", "program": "our DFT code", "energy_above_hull_meV_per_atom": 0, "magnetic_order": "none"}, "notes_on_the_results": {"notes": ["Part of Yb 5d lies far down, among the s bands, which pull its lower mark down to −12.6 eV, and can pull its centre too, which comes out at −4.79 eV, so neither is given as a value.", "Within 1.5 eV of the Fermi level the density of states, per eV and atom and averaged over about 0.1 eV, is highest (10.59) at −0.40 eV. It stays above half of that from −0.53 to −0.33 eV. Within 1.5 eV of the Fermi level it is lowest (0.28) at +0.75 eV.", "The remaining notes are on the crystal's structure and ground state.", "Spin–orbit coupling takes the ground state's density of states at the Fermi level from 0.45 to 0.75 per eV per atom. So large a change may come from a sharp peak, and is then unreliable."]}, "run_times": {"this_property": ["Our DFT code, r²SCAN single point with density of states (5 atoms, 10×10×10 k-mesh, 18×18×18 k-mesh for the density of states): 34 s on 4 vCPUs (AMD EPYC)."]}}